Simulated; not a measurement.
{"formula": "Rh2PdB2", "space_group": "Cc", "property": "orbital make-up of the electronic states", "method": {"name": "r²SCAN, with Löwdin's projections of the states", "program": "our DFT code", "known_error": "In our tests on 61 crystals, our DFT code and VASP agreed within 0.05 eV on a centre and 1 point on a share nine times in ten, but another choice of orbitals often changes a share by 10 to 60% of itself, and typically moves a centre by 0.1 eV, or by 0.3 for an early metal's d and 0.7 for a metal's p."}, "notes": ["Our DFT code projects the states on free atoms' orbitals, made orthogonal by Löwdin's method, and our own script averages over energy, so counts and shares are approximate.", "A shell's centre is the mean energy of the middle 80% of its filled states, over all its element's atoms, and its marks are the means around their 10% and 90% points. Its count includes its share of the bonds, so a formally empty shell has one too.", "Energies are from the Fermi level, and states are counted down to −12 eV, or −17 for B 2p. A shell may have gaps between its marks, so its centre is a mean and needn't be a level. Weight in a distant band can pull a mark far out, and the centre too.", "Densities of states are of both spins, and are converged to about 5%, except beside narrow peaks and in dips. Those at the Fermi level are averaged over about 0.1 eV, so beside a steep edge they take in its tail.", "The rest of the states lies in shells that aren't named, such as most elements' outer s, or in no orbital, as between the atoms. Most metals' empty p shells aren't projected on, so their neighbours' counts and shares take in part of that weight."], "values": {"filled_shells": {"Rh 4d": {"electrons_per_atom": 8.2, "centre_eV": -2.86, "lower_mark_eV": -6.0, "upper_mark_eV": -0.7}, "Pd 4d": {"electrons_per_atom": 9.1, "centre_eV": -3.68, "lower_mark_eV": -6.3, "upper_mark_eV": -1.4}, "B 2p": {"electrons_per_atom": 2.3, "centre_eV": -4.89, "lower_mark_eV": -7.8, "upper_mark_eV": -1.6}}, "states_at_the_fermi_level_per_eV_per_atom": 0.3, "mean_states_per_eV_per_atom_in_ranges_from_the_fermi_level": {"−1.5 to 0 eV": 0.87, "−0.3 to 0 eV": 0.37, "0 to 0.3 eV": 0.29, "0 to 1.5 eV": 0.24}, "shares_at_the_fermi_level_percent": {"Rh 4d": 58, "B 2p": 19, "Pd 4d": 11, "the rest": 12}, "states_at_the_fermi_level_per_eV_per_atom_of_its_element": {"Rh 4d": 0.44, "Pd 4d": 0.17, "B 2p": 0.14}}, "structure": {"cell": {"a": 9.249, "b": 5.372, "c": 5.484, "beta": 123.58}, "sites": [["Rh", "4a", 0, 0.0734, 0], ["Rh", "4a", 0.1753, 0.3996, 0.5006], ["Pd", "4a", 0.3529, 0.0702, 0.9981], ["B", "4a", 0.1008, 0.2481, 0.7823], ["B", "4a", 0.243, 0.2605, 0.2177]], "relaxed_in": "r²SCAN", "starting_structure": "a calculated one from the Alexandria database"}, "ground_state": {"method": "r²SCAN", "program": "our DFT code", "energy_above_hull_meV_per_atom": 79, "magnetic_order": "none"}, "notes_on_the_results": {"notes": ["Within 1.5 eV of the Fermi level the density of states, per eV and atom and averaged over about 0.1 eV, is highest (1.25) at the lower end of that range. Within 1.5 eV of the Fermi level it is lowest (0.17) at the upper end of that range."]}, "run_times": {"this_property": ["Our DFT code, r²SCAN single point with density of states (10 atoms, 8×8×8 k-mesh, 15×15×15 k-mesh for the density of states): 2.4 min on 16 vCPUs (Intel Xeon)."]}}